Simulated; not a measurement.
{"material": "amorphous Y₀.₉Nb₀.₁O₀.₉₇N₀.₄₂ on GaN", "family": "amorphous insulators on GaN and silicon carbide", "design": {"channel": "GaN", "host": "Y", "guest": "Nb", "share": 0.1, "nitrogen": 0.3}, "what": "one periodic stack of partly crystallised Y₀.₉Nb₀.₁O₀.₉₇N₀.₄₂ and GaN(0001), with two interfaces", "formula": "Ga120Nb4Y38H18N140O46", "method": "Quenched from the melt with the learned potential PET-MAD, and partly relaxed in r²SCAN with the channel's inner planes held. The barriers use this stack's line-up, HSE06 edges for the channel, and dielectric-dependent PBE0 edges for the vibrating glass. The channel is two mirrored halves, whose backs are capped with hydrogen and face each other across a gap.", "check_against_measurements": {"summary": "Barriers for holes were compared with 18 photoemission values from three groups, mostly of simple oxides on GaN. A change of insulator within one group's values was 0.63 eV off, against 1.03 eV for predicting no change, but among the metal oxides alone it was hardly better than predicting no change. Barriers for electrons failed the same check (1.6 eV off, no better than no change), and oxynitrides, the interface's own dipole and the other properties are unchecked.", "properties": {"barrier for holes": {"bar": "missed, with an error in a change of 0.63 eV, where 0.5 was allowed and predicting no change gives 1.03", "least_change_taken_as_resolved": "0.65 eV"}}, "failed": {"barrier for electrons": "an error in a change of 1.63 eV, against a bar of 0.50 and 1.60 for predicting no change"}}, "known_limit": "Against 12 measured cases on GaN and SiC, ten of this method's conduction edges were within about 0.8 eV, as often high as low. MgO's was about 3 eV too low, and that of an oxide of Al and Ti 1.5 eV too high. So a change in the barrier for electrons between insulators was no better than predicting none.", "caveats": ["By our own rule, a cell is partly crystallised if its cations' strongest Bragg peak is over half a perfect crystal's. Glassy ones have 0.15 to 0.4 of it, and some lie between.", "The hybrid's gaps of these glasses can miss those of real films by about 2 eV either way. Silica's is 9.9 eV against a measured 8.9 (Afanas'ev and Stesmans, 2000), and MgO's barriers on GaN are 2.3 eV for holes and 0.1 for electrons, against a measured 1.2 and 2.8 (Supardan and colleagues, 2019)."], "quench_ps": 13.8, "partly_crystallised": true, "strongest_bragg_peak_of_the_cations": 0.635, "barriers_ev": {"electrons": 1.467, "holes": -0.655}, "r2scan_gap_at_one_k_point_ev": 0.845, "largest_force_left_ev_angstrom": 0.042, "structure_from_learned_potential": {"lattice_angstrom": [[9.567, 5.524, 0.0], [-9.567, 5.524, 0.0], [0.0, 0.0, 46.032]], "sites_fractional": [["Ga", 0.0005, 0.5019, 0.6112], ["Ga", 0.171, 0.8319, 0.6136], ["Ga", 0.9985, 0.0007, 0.614], ["Ga", 0.1826, 0.336, 0.6115], ["Ga", 0.3326, 0.6704, 0.61], ["Ga", 0.3344, 0.1624, 0.6102], ["Ga", 0.5053, 0.5038, 0.6103], ["Ga", 0.677, 0.836, 0.6068], ["Ga", 0.5058, 0.003, 0.6005], ["Ga", 0.6664, 0.3386, 0.609], ["Ga", 0.8382, 0.6691, 0.5991], ["Ga", 0.843, 0.1721, 0.6119], ["N", 0.1659, 0.6678, 0.5959], ["N", 0.3338, 0.9955, 0.595], ["N", 0.1668, 0.1612, 0.5966], ["N", 0.3418, 0.5087, 0.5959], ["N", 0.506, 0.8346, 0.5952], ["N", 0.4974, 0.3333, 0.5958], ["N", 0.669, 0.666, 0.5931], ["N", 0.8398, 0.0066, 0.5953], ["N", 0.6739, 0.1732, 0.5962], ["N", 0.8346, 0.4989, 0.594], ["N", 0.0072, 0.838, 0.5968], ["N", 0.0103, 0.3383, 0.5979], ["Ga", 0.1662, 0.667, 0.5537], ["Ga", 0.3308, 0.9993, 0.5523], ["Ga", 0.1661, 0.166, 0.5541], ["Ga", 0.3339, 0.5006, 0.5535], ["Ga", 0.4999, 0.8309, 0.552], ["Ga", 0.4988, 0.3333, 0.5533], ["Ga", 0.6644, 0.6657, 0.5511], ["Ga", 0.8357, 0.0021, 0.5533], ["Ga", 0.6704, 0.1696, 0.5524], ["Ga", 0.8341, 0.4978, 0.5516], ["Ga", 0.0046, 0.838, 0.5529], ["Ga", 0.0024, 0.3343, 0.5544], ["N", 0.0, 0.5, 0.5392], ["N", 0.1667, 0.8333, 0.5392], ["N", 0.0, 0.0, 0.5392], ["N", 0.1667, 0.3333, 0.5392], ["N", 0.3333, 0.6667, 0.5392], ["N", 0.3333, 0.1667, 0.5392], ["N", 0.5, 0.5, 0.5392], ["N", 0.6667, 0.8333, 0.5392], ["N", 0.5, 0.0, 0.5392], ["N", 0.6667, 0.3333, 0.5392], ["N", 0.8333, 0.6667, 0.5392], ["N", 0.8333, 0.1667, 0.5392], ["Ga", 0.0, 0.5, 0.4967], ["Ga", 0.1667, 0.8333, 0.4967], ["Ga", 0.0, 0.0, 0.4967], ["Ga", 0.1667, 0.3333, 0.4967], ["Ga", 0.3333, 0.6667, 0.4967], ["Ga", 0.3333, 0.1667, 0.4967], ["Ga", 0.5, 0.5, 0.4967], ["Ga", 0.6667, 0.8333, 0.4967], ["Ga", 0.5, 0.0, 0.4967], ["Ga", 0.6667, 0.3333, 0.4967], ["Ga", 0.8333, 0.6667, 0.4967], ["Ga", 0.8333, 0.1667, 0.4967], ["N", 0.1667, 0.6667, 0.4828], ["N", 0.3333, 1.0, 0.4828], ["N", 0.1667, 0.1667, 0.4828], ["N", 0.3333, 0.5, 0.4828], ["N", 0.5, 0.8333, 0.4828], ["N", 0.5, 0.3333, 0.4828], ["N", 0.6667, 0.6667, 0.4828], ["N", 0.8333, 1.0, 0.4828], ["N", 0.6667, 0.1667, 0.4828], ["N", 0.8333, 0.5, 0.4828], ["N", 0.0, 0.8333, 0.4828], ["N", 1.0, 0.3333, 0.4828], ["Ga", 0.1667, 0.6667, 0.4403], ["Ga", 0.3333, 1.0, 0.4403], ["Ga", 0.1667, 0.1667, 0.4403], ["Ga", 0.3333, 0.5, 0.4403], ["Ga", 0.5, 0.8333, 0.4403], ["Ga", 0.5, 0.3333, 0.4403], ["Ga", 0.6667, 0.6667, 0.4403], ["Ga", 0.8333, 1.0, 0.4403], ["Ga", 0.6667, 0.1667, 0.4403], ["Ga", 0.8333, 0.5, 0.4403], ["Ga", 0.0, 0.8333, 0.4403], ["Ga", 1.0, 0.3333, 0.4403], ["N", 0.0, 0.5, 0.4264], ["N", 0.1667, 0.8333, 0.4264], ["N", 0.0, 0.0, 0.4264], ["N", 0.1667, 0.3333, 0.4264], ["N", 0.3333, 0.6667, 0.4264], ["N", 0.3333, 0.1667, 0.4264], ["N", 0.5, 0.5, 0.4264], ["N", 0.6667, 0.8333, 0.4264], ["N", 0.5, 0.0, 0.4264], ["N", 0.6667, 0.3333, 0.4264], ["N", 0.8333, 0.6667, 0.4264], ["N", 0.8333, 0.1667, 0.4264], ["Ga", 0.0, 0.5, 0.3838], ["Ga", 0.1667, 0.8333, 0.3838], ["Ga", 0.0, 0.0, 0.3838], ["Ga", 0.1667, 0.3333, 0.3838], ["Ga", 0.3333, 0.6667, 0.3838], ["Ga", 0.3333, 0.1667, 0.3838], ["Ga", 0.5, 0.5, 0.3838], ["Ga", 0.6667, 0.8333, 0.3838], ["Ga", 0.5, 0.0, 0.3838], ["Ga", 0.6667, 0.3333, 0.3838], ["Ga", 0.8333, 0.6667, 0.3838], ["Ga", 0.8333, 0.1667, 0.3838], ["N", 0.1667, 0.6667, 0.3699], ["N", 0.3333, 1.0, 0.3699], ["N", 0.1667, 0.1667, 0.3699], ["N", 0.3333, 0.5, 0.3699], ["N", 0.5, 0.8333, 0.3699], ["N", 0.5, 0.3333, 0.3699], ["N", 0.6667, 0.6667, 0.3699], ["N", 0.8333, 1.0, 0.3699], ["N", 0.6667, 0.1667, 0.3699], ["N", 0.8333, 0.5, 0.3699], ["N", 0.0, 0.8333, 0.3699], ["N", 1.0, 0.3333, 0.3699], ["H", 0.3333, 1.0, 0.3478], ["H", 0.1667, 0.1667, 0.3478], ["H", 0.3333, 0.5, 0.3478], ["H", 0.5, 0.8333, 0.3478], ["H", 0.6667, 0.6667, 0.3478], ["H", 0.6667, 0.1667, 0.3478], ["H", 0.8333, 0.5, 0.3478], ["H", 0.0, 0.8333, 0.3478], ["H", 1.0, 0.3333, 0.3478], ["Ga", 0.9949, 0.5141, 0.9983], ["Ga", 0.1771, 0.8409, 0.9984], ["Ga", 0.997, 0.9915, 0.9998], ["Ga", 0.1698, 0.3322, 0.0098], ["Ga", 0.3238, 0.6503, 0.9995], ["Ga", 0.3343, 0.1773, 0.0021], ["Ga", 0.5231, 0.5053, 0.9989], ["Ga", 0.6628, 0.8426, 0.9986], ["Ga", 0.4651, 0.9852, 0.9981], ["Ga", 0.6596, 0.3179, 0.9966], ["Ga", 0.8063, 0.6501, 0.9986], ["Ga", 0.8324, 0.1656, 0.9994], ["N", 0.1675, 0.6682, 0.0138], ["N", 0.3253, 0.0094, 0.0172], ["N", 0.159, 0.1604, 0.0156], ["N", 0.3438, 0.4956, 0.0143], ["N", 0.4876, 0.8277, 0.0117], ["N", 0.5064, 0.3352, 0.0146], ["N", 0.6644, 0.6811, 0.0158], ["N", 0.8345, 0.0011, 0.0132], ["N", 0.6561, 0.1503, 0.0122], ["N", 0.8215, 0.4903, 0.0132], ["N", 0.9933, 0.8191, 0.0112], ["N", 0.0024, 0.34, 0.0122], ["Ga", 0.1668, 0.6673, 0.0561], ["Ga", 0.3331, 0.0007, 0.0579], ["Ga", 0.166, 0.1631, 0.0581], ["Ga", 0.3382, 0.5027, 0.0574], ["Ga", 0.4991, 0.8334, 0.0554], ["Ga", 0.5019, 0.334, 0.0565], ["Ga", 0.667, 0.6689, 0.0571], ["Ga", 0.8332, 0.9995, 0.056], ["Ga", 0.6641, 0.1645, 0.0552], ["Ga", 0.831, 0.4984, 0.0557], ["Ga", 0.9992, 0.83, 0.0551], ["Ga", 0.9977, 0.3345, 0.0568], ["N", 0.0, 0.5, 0.0703], ["N", 0.1667, 0.8333, 0.0703], ["N", 0.0, 0.0, 0.0703], ["N", 0.1667, 0.3333, 0.0703], ["N", 0.3333, 0.6667, 0.0703], ["N", 0.3333, 0.1667, 0.0703], ["N", 0.5, 0.5, 0.0703], ["N", 0.6667, 0.8333, 0.0703], ["N", 0.5, 0.0, 0.0703], ["N", 0.6667, 0.3333, 0.0703], ["N", 0.8333, 0.6667, 0.0703], ["N", 0.8333, 0.1667, 0.0703], ["Ga", 0.0, 0.5, 0.1128], ["Ga", 0.1667, 0.8333, 0.1128], ["Ga", 0.0, 0.0, 0.1128], ["Ga", 0.1667, 0.3333, 0.1128], ["Ga", 0.3333, 0.6667, 0.1128], ["Ga", 0.3333, 0.1667, 0.1128], ["Ga", 0.5, 0.5, 0.1128], ["Ga", 0.6667, 0.8333, 0.1128], ["Ga", 0.5, 0.0, 0.1128], ["Ga", 0.6667, 0.3333, 0.1128], ["Ga", 0.8333, 0.6667, 0.1128], ["Ga", 0.8333, 0.1667, 0.1128], ["N", 0.1667, 0.6667, 0.1267], ["N", 0.3333, 1.0, 0.1267], ["N", 0.1667, 0.1667, 0.1267], ["N", 0.3333, 0.5, 0.1267], ["N", 0.5, 0.8333, 0.1267], ["N", 0.5, 0.3333, 0.1267], ["N", 0.6667, 0.6667, 0.1267], ["N", 0.8333, 1.0, 0.1267], ["N", 0.6667, 0.1667, 0.1267], ["N", 0.8333, 0.5, 0.1267], ["N", 0.0, 0.8333, 0.1267], ["N", 1.0, 0.3333, 0.1267], ["Ga", 0.1667, 0.6667, 0.1693], ["Ga", 0.3333, 1.0, 0.1693], ["Ga", 0.1667, 0.1667, 0.1693], ["Ga", 0.3333, 0.5, 0.1693], ["Ga", 0.5, 0.8333, 0.1693], ["Ga", 0.5, 0.3333, 0.1693], ["Ga", 0.6667, 0.6667, 0.1693], ["Ga", 0.8333, 1.0, 0.1693], ["Ga", 0.6667, 0.1667, 0.1693], ["Ga", 0.8333, 0.5, 0.1693], ["Ga", 0.0, 0.8333, 0.1693], ["Ga", 1.0, 0.3333, 0.1693], ["N", 0.0, 0.5, 0.1832], ["N", 0.1667, 0.8333, 0.1832], ["N", 0.0, 0.0, 0.1832], ["N", 0.1667, 0.3333, 0.1832], ["N", 0.3333, 0.6667, 0.1832], ["N", 0.3333, 0.1667, 0.1832], ["N", 0.5, 0.5, 0.1832], ["N", 0.6667, 0.8333, 0.1832], ["N", 0.5, 0.0, 0.1832], ["N", 0.6667, 0.3333, 0.1832], ["N", 0.8333, 0.6667, 0.1832], ["N", 0.8333, 0.1667, 0.1832], ["Ga", 0.0, 0.5, 0.2257], ["Ga", 0.1667, 0.8333, 0.2257], ["Ga", 0.0, 0.0, 0.2257], ["Ga", 0.1667, 0.3333, 0.2257], ["Ga", 0.3333, 0.6667, 0.2257], ["Ga", 0.3333, 0.1667, 0.2257], ["Ga", 0.5, 0.5, 0.2257], ["Ga", 0.6667, 0.8333, 0.2257], ["Ga", 0.5, 0.0, 0.2257], ["Ga", 0.6667, 0.3333, 0.2257], ["Ga", 0.8333, 0.6667, 0.2257], ["Ga", 0.8333, 0.1667, 0.2257], ["N", 0.1667, 0.6667, 0.2396], ["N", 0.3333, 1.0, 0.2396], ["N", 0.1667, 0.1667, 0.2396], ["N", 0.3333, 0.5, 0.2396], ["N", 0.5, 0.8333, 0.2396], ["N", 0.5, 0.3333, 0.2396], ["N", 0.6667, 0.6667, 0.2396], ["N", 0.8333, 1.0, 0.2396], ["N", 0.6667, 0.1667, 0.2396], ["N", 0.8333, 0.5, 0.2396], ["N", 0.0, 0.8333, 0.2396], ["N", 1.0, 0.3333, 0.2396], ["H", 0.3333, 1.0, 0.2617], ["H", 0.1667, 0.1667, 0.2617], ["H", 0.3333, 0.5, 0.2617], ["H", 0.5, 0.8333, 0.2617], ["H", 0.6667, 0.6667, 0.2617], ["H", 0.6667, 0.1667, 0.2617], ["H", 0.8333, 0.5, 0.2617], ["H", 0.0, 0.8333, 0.2617], ["H", 1.0, 0.3333, 0.2617], ["O", 0.5447, 0.0808, 0.8948], ["Y", 0.5065, 0.6919, 0.6719], ["O", 0.338, 0.7005, 0.6495], ["N", 0.3916, 0.7416, 0.9079], ["O", 0.5935, 0.5973, 0.8254], ["O", 0.66, 0.8723, 0.9574], ["O", 0.6229, 0.2473, 0.9581], ["Y", 0.2752, 0.1782, 0.8672], ["Nb", 0.6122, 0.1951, 0.8596], ["O", 0.3573, 0.1299, 0.6489], ["Y", 0.2975, 0.5393, 0.8752], ["Y", 0.2356, 0.1885, 0.7501], ["Y", 0.0069, 0.8295, 0.8714], ["O", 0.3331, 0.2271, 0.9637], ["O", 0.5222, 0.7195, 0.7544], ["N", 0.0256, 0.8542, 0.8124], ["O", 0.9292, 0.2895, 0.7894], ["O", 0.3775, 0.0853, 0.7607], ["O", 0.845, 0.0353, 0.7134], ["O", 0.4098, 0.5242, 0.7049], ["O", 0.2914, 0.5771, 0.9608], ["Y", 0.2426, 0.8689, 0.7471], ["O", 0.2995, 0.8391, 0.7933], ["Y", 0.5838, 0.5648, 0.7356], ["N", 0.9988, 0.5358, 0.9574], ["O", 0.5047, 0.3746, 0.7626], ["N", 0.8397, 0.1685, 0.6534], ["Y", 0.5231, 0.3484, 0.9338], ["Y", 0.1944, 0.3625, 0.6912], ["Y", 0.095, 0.6706, 0.8074], ["Y", 0.9262, 0.221, 0.7467], ["N", 0.7751, 0.8878, 0.8003], ["Y", 0.8605, 0.9362, 0.9269], ["N", 0.3059, 0.9102, 0.9634], ["N", 0.9758, 0.1288, 0.8316], ["O", 0.8249, 0.3365, 0.726], ["N", 0.0583, 0.7047, 0.9017], ["Y", 0.8564, 0.6089, 0.9314], ["Y", 0.9618, 0.1911, 0.8766], ["Y", 0.8016, 0.672, 0.8048], ["Y", 0.4273, 0.3855, 0.8109], ["N", 0.1851, 0.8356, 0.6552], ["N", 0.6061, 0.9245, 0.6806], ["O", 0.0619, 0.0473, 0.8957], ["N", 0.9708, 0.5211, 0.6513], ["O", 0.9741, 0.6736, 0.701], ["O", 0.3661, 0.1857, 0.9076], ["Y", 0.654, 0.5623, 0.8729], ["Y", 0.1266, 0.3643, 0.8133], ["O", 0.1095, 0.5301, 0.8404], ["O", 0.4105, 0.7203, 0.8461], ["Y", 0.3503, 0.041, 0.8109], ["O", 0.5497, 0.1694, 0.6968], ["O", 0.5581, 0.5346, 0.6496], ["O", 0.2494, 0.9604, 0.856], ["Y", 0.6473, 0.0733, 0.9353], ["Y", 0.5829, 0.2267, 0.7433], ["Nb", 0.9756, 0.9975, 0.8041], ["Y", 0.2792, 0.5772, 0.744], ["O", 0.8591, 0.1832, 0.9594], ["O", 0.7055, 0.8141, 0.6451], ["O", 0.4708, 0.5058, 0.9037], ["O", 0.667, 0.4637, 0.7038], ["Y", 0.2138, 0.7122, 0.9357], ["N", 0.1539, 0.3397, 0.7394], ["Y", 0.9419, 0.4927, 0.8723], ["Y", 0.2187, 0.0418, 0.9377], ["O", 0.8625, 0.6197, 0.8497], ["O", 0.0196, 0.9847, 0.9603], ["N", 0.4999, 0.2729, 0.8428], ["N", 0.9761, 0.9882, 0.6553], ["O", 0.1579, 0.5406, 0.6986], ["Y", 0.5104, 0.7299, 0.8062], ["O", 0.7933, 0.0636, 0.9052], ["O", 0.6686, 0.3647, 0.6482], ["N", 0.6588, 0.5547, 0.9645], ["Y", 0.7662, 0.113, 0.8119], ["N", 0.8104, 0.2664, 0.8544], ["Y", 0.7755, 0.3051, 0.6788], ["O", 0.1197, 0.6362, 0.7581], ["Y", 0.904, 0.5462, 0.7445], ["O", 0.2401, 0.1743, 0.7999], ["O", 0.8844, 0.5422, 0.7906], ["Y", 0.1615, 0.015, 0.6772], ["O", 0.7219, 0.746, 0.7016], ["Y", 0.7787, 0.6301, 0.6724], ["Y", 0.0484, 0.377, 0.947], ["O", 0.6662, 0.0904, 0.7613], ["O", 0.2569, 0.3429, 0.6474], ["Y", 0.3971, 0.8796, 0.8708], ["O", 0.2831, 0.2185, 0.7013], ["N", 0.3662, 0.8341, 0.7157], ["O", 0.0718, 0.4013, 0.9002], ["O", 0.0035, 0.0649, 0.7633], ["Nb", 0.1055, 0.6527, 0.6762], ["Y", 0.8986, 0.8787, 0.7343], ["Y", 0.4727, 0.326, 0.6741], ["O", 0.7989, 0.6749, 0.7547], ["Nb", 0.8045, 0.997, 0.6713], ["O", 0.3288, 0.5215, 0.7911], ["Y", 0.5908, 0.9134, 0.7308], ["Y", 0.4254, 0.9532, 0.6749], ["N", 0.7987, 0.745, 0.9018], ["Y", 0.5031, 0.6667, 0.935], ["N", 0.5482, 0.0421, 0.8334], ["O", 0.7224, 0.4402, 0.9013], ["O", 0.1152, 0.9528, 0.7246], ["N", 0.2672, 0.361, 0.849]]}, "structure_after_r2scan": {"lattice_angstrom": [[9.567, 5.524, 0.0], [-9.567, 5.524, 0.0], [0.0, 0.0, 46.032]], "sites_fractional": [["Ga", 0.0001, 0.5009, 0.6106], ["Ga", 0.1718, 0.8332, 0.6137], ["Ga", 0.9945, 0.9976, 0.6145], ["Ga", 0.1763, 0.3312, 0.612], ["Ga", 0.3248, 0.6621, 0.6104], ["Ga", 0.3338, 0.1632, 0.6105], ["Ga", 0.5033, 0.5036, 0.6106], ["Ga", 0.6745, 0.8337, 0.6078], ["Ga", 0.5041, 0.0005, 0.602], ["Ga", 0.6647, 0.3377, 0.6091], ["Ga", 0.8377, 0.6663, 0.5998], ["Ga", 0.8419, 0.173, 0.6122], ["N", 0.1646, 0.6681, 0.5955], ["N", 0.3346, 0.9972, 0.5951], ["N", 0.1645, 0.1582, 0.5967], ["N", 0.3377, 0.5031, 0.596], ["N", 0.5013, 0.8299, 0.5962], ["N", 0.4965, 0.3337, 0.5958], ["N", 0.6689, 0.6654, 0.5935], ["N", 0.8363, 0.0048, 0.5957], ["N", 0.6716, 0.1712, 0.5963], ["N", 0.8334, 0.4968, 0.5937], ["N", 0.0054, 0.8363, 0.5969], ["N", 0.0082, 0.3368, 0.5971], ["Ga", 0.1662, 0.6672, 0.5537], ["Ga", 0.3313, 0.9996, 0.5528], ["Ga", 0.1658, 0.1656, 0.5545], ["Ga", 0.3332, 0.4997, 0.5539], ["Ga", 0.4994, 0.8305, 0.5528], ["Ga", 0.4986, 0.3334, 0.5536], ["Ga", 0.6645, 0.6656, 0.5516], ["Ga", 0.8354, 0.002, 0.5538], ["Ga", 0.6698, 0.169, 0.5529], ["Ga", 0.8339, 0.4977, 0.5517], ["Ga", 0.0043, 0.8379, 0.5534], ["Ga", 0.0023, 0.334, 0.5544], ["N", 0.0, 0.5, 0.5392], ["N", 0.1667, 0.8333, 0.5392], ["N", 0.0, 0.0, 0.5392], ["N", 0.1667, 0.3333, 0.5392], ["N", 0.3333, 0.6667, 0.5392], ["N", 0.3333, 0.1667, 0.5392], ["N", 0.5, 0.5, 0.5392], ["N", 0.6667, 0.8333, 0.5392], ["N", 0.5, 0.0, 0.5392], ["N", 0.6667, 0.3333, 0.5392], ["N", 0.8333, 0.6667, 0.5392], ["N", 0.8333, 0.1667, 0.5392], ["Ga", 0.0, 0.5, 0.4967], ["Ga", 0.1667, 0.8333, 0.4967], ["Ga", 0.0, 0.0, 0.4967], ["Ga", 0.1667, 0.3333, 0.4967], ["Ga", 0.3333, 0.6667, 0.4967], ["Ga", 0.3333, 0.1667, 0.4967], ["Ga", 0.5, 0.5, 0.4967], ["Ga", 0.6667, 0.8333, 0.4967], ["Ga", 0.5, 0.0, 0.4967], ["Ga", 0.6667, 0.3333, 0.4967], ["Ga", 0.8333, 0.6667, 0.4967], ["Ga", 0.8333, 0.1667, 0.4967], ["N", 0.1667, 0.6667, 0.4828], ["N", 0.3333, 1.0, 0.4828], ["N", 0.1667, 0.1667, 0.4828], ["N", 0.3333, 0.5, 0.4828], ["N", 0.5, 0.8333, 0.4828], ["N", 0.5, 0.3333, 0.4828], ["N", 0.6667, 0.6667, 0.4828], ["N", 0.8333, 1.0, 0.4828], ["N", 0.6667, 0.1667, 0.4828], ["N", 0.8333, 0.5, 0.4828], ["N", 0.0, 0.8333, 0.4828], ["N", 1.0, 0.3333, 0.4828], ["Ga", 0.1667, 0.6667, 0.4403], ["Ga", 0.3333, 1.0, 0.4403], ["Ga", 0.1667, 0.1667, 0.4403], ["Ga", 0.3333, 0.5, 0.4403], ["Ga", 0.5, 0.8333, 0.4403], ["Ga", 0.5, 0.3333, 0.4403], ["Ga", 0.6667, 0.6667, 0.4403], ["Ga", 0.8333, 1.0, 0.4403], ["Ga", 0.6667, 0.1667, 0.4403], ["Ga", 0.8333, 0.5, 0.4403], ["Ga", 0.0, 0.8333, 0.4403], ["Ga", 1.0, 0.3333, 0.4403], ["N", 0.0, 0.5, 0.4264], ["N", 0.1667, 0.8333, 0.4264], ["N", 0.0, 0.0, 0.4264], ["N", 0.1667, 0.3333, 0.4264], ["N", 0.3333, 0.6667, 0.4264], ["N", 0.3333, 0.1667, 0.4264], ["N", 0.5, 0.5, 0.4264], ["N", 0.6667, 0.8333, 0.4264], ["N", 0.5, 0.0, 0.4264], ["N", 0.6667, 0.3333, 0.4264], ["N", 0.8333, 0.6667, 0.4264], ["N", 0.8333, 0.1667, 0.4264], ["Ga", 0.0, 0.5, 0.3838], ["Ga", 0.1667, 0.8333, 0.3838], ["Ga", 0.0, 0.0, 0.3838], ["Ga", 0.1667, 0.3333, 0.3838], ["Ga", 0.3333, 0.6667, 0.3838], ["Ga", 0.3333, 0.1667, 0.3838], ["Ga", 0.5, 0.5, 0.3838], ["Ga", 0.6667, 0.8333, 0.3838], ["Ga", 0.5, 0.0, 0.3838], ["Ga", 0.6667, 0.3333, 0.3838], ["Ga", 0.8333, 0.6667, 0.3838], ["Ga", 0.8333, 0.1667, 0.3838], ["N", 0.1667, 0.6667, 0.3699], ["N", 0.3333, 1.0, 0.3699], ["N", 0.1667, 0.1667, 0.3699], ["N", 0.3333, 0.5, 0.3699], ["N", 0.5, 0.8333, 0.3699], ["N", 0.5, 0.3333, 0.3699], ["N", 0.6667, 0.6667, 0.3699], ["N", 0.8333, 1.0, 0.3699], ["N", 0.6667, 0.1667, 0.3699], ["N", 0.8333, 0.5, 0.3699], ["N", 0.0, 0.8333, 0.3699], ["N", 1.0, 0.3333, 0.3699], ["H", 0.3333, 1.0, 0.3478], ["H", 0.1667, 0.1667, 0.3478], ["H", 0.3333, 0.5, 0.3478], ["H", 0.5, 0.8333, 0.3478], ["H", 0.6667, 0.6667, 0.3478], ["H", 0.6667, 0.1667, 0.3478], ["H", 0.8333, 0.5, 0.3478], ["H", 0.0, 0.8333, 0.3478], ["H", 1.0, 0.3333, 0.3478], ["Ga", 0.9957, 0.5175, 0.9981], ["Ga", 0.1782, 0.8427, 0.9986], ["Ga", 0.9973, 0.9922, 0.9997], ["Ga", 0.171, 0.3339, 0.0089], ["Ga", 0.3251, 0.6529, 0.9989], ["Ga", 0.3353, 0.179, 0.0018], ["Ga", 0.5246, 0.5082, 0.9986], ["Ga", 0.6637, 0.8454, 0.9981], ["Ga", 0.4652, 0.9866, 0.9974], ["Ga", 0.6606, 0.3205, 0.9967], ["Ga", 0.8066, 0.6514, 0.9987], ["Ga", 0.8343, 0.1688, 0.9994], ["N", 0.1691, 0.6701, 0.0139], ["N", 0.327, 0.0117, 0.0172], ["N", 0.1595, 0.1618, 0.0153], ["N", 0.3444, 0.4977, 0.014], ["N", 0.4885, 0.8299, 0.0116], ["N", 0.507, 0.3373, 0.0146], ["N", 0.6653, 0.6838, 0.0159], ["N", 0.8355, 0.0029, 0.0131], ["N", 0.6574, 0.1525, 0.0122], ["N", 0.8222, 0.4921, 0.0135], ["N", 0.9942, 0.8206, 0.0114], ["N", 0.0041, 0.3432, 0.0125], ["Ga", 0.167, 0.6675, 0.0559], ["Ga", 0.3333, 0.0011, 0.0577], ["Ga", 0.1659, 0.1635, 0.0576], ["Ga", 0.3382, 0.5028, 0.0569], ["Ga", 0.499, 0.8336, 0.055], ["Ga", 0.502, 0.3343, 0.0563], ["Ga", 0.667, 0.6694, 0.0569], ["Ga", 0.8331, 0.9995, 0.0557], ["Ga", 0.6639, 0.1644, 0.055], ["Ga", 0.831, 0.4985, 0.0556], ["Ga", 0.9992, 0.83, 0.0549], ["Ga", 0.9982, 0.335, 0.0564], ["N", 0.0, 0.5, 0.0703], ["N", 0.1667, 0.8333, 0.0703], ["N", 0.0, 0.0, 0.0703], ["N", 0.1667, 0.3333, 0.0703], ["N", 0.3333, 0.6667, 0.0703], ["N", 0.3333, 0.1667, 0.0703], ["N", 0.5, 0.5, 0.0703], ["N", 0.6667, 0.8333, 0.0703], ["N", 0.5, 0.0, 0.0703], ["N", 0.6667, 0.3333, 0.0703], ["N", 0.8333, 0.6667, 0.0703], ["N", 0.8333, 0.1667, 0.0703], ["Ga", 0.0, 0.5, 0.1128], ["Ga", 0.1667, 0.8333, 0.1128], ["Ga", 0.0, 0.0, 0.1128], ["Ga", 0.1667, 0.3333, 0.1128], ["Ga", 0.3333, 0.6667, 0.1128], ["Ga", 0.3333, 0.1667, 0.1128], ["Ga", 0.5, 0.5, 0.1128], ["Ga", 0.6667, 0.8333, 0.1128], ["Ga", 0.5, 0.0, 0.1128], ["Ga", 0.6667, 0.3333, 0.1128], ["Ga", 0.8333, 0.6667, 0.1128], ["Ga", 0.8333, 0.1667, 0.1128], ["N", 0.1667, 0.6667, 0.1267], ["N", 0.3333, 1.0, 0.1267], ["N", 0.1667, 0.1667, 0.1267], ["N", 0.3333, 0.5, 0.1267], ["N", 0.5, 0.8333, 0.1267], ["N", 0.5, 0.3333, 0.1267], ["N", 0.6667, 0.6667, 0.1267], ["N", 0.8333, 1.0, 0.1267], ["N", 0.6667, 0.1667, 0.1267], ["N", 0.8333, 0.5, 0.1267], ["N", 0.0, 0.8333, 0.1267], ["N", 1.0, 0.3333, 0.1267], ["Ga", 0.1667, 0.6667, 0.1693], ["Ga", 0.3333, 1.0, 0.1693], ["Ga", 0.1667, 0.1667, 0.1693], ["Ga", 0.3333, 0.5, 0.1693], ["Ga", 0.5, 0.8333, 0.1693], ["Ga", 0.5, 0.3333, 0.1693], ["Ga", 0.6667, 0.6667, 0.1693], ["Ga", 0.8333, 1.0, 0.1693], ["Ga", 0.6667, 0.1667, 0.1693], ["Ga", 0.8333, 0.5, 0.1693], ["Ga", 0.0, 0.8333, 0.1693], ["Ga", 1.0, 0.3333, 0.1693], ["N", 0.0, 0.5, 0.1832], ["N", 0.1667, 0.8333, 0.1832], ["N", 0.0, 0.0, 0.1832], ["N", 0.1667, 0.3333, 0.1832], ["N", 0.3333, 0.6667, 0.1832], ["N", 0.3333, 0.1667, 0.1832], ["N", 0.5, 0.5, 0.1832], ["N", 0.6667, 0.8333, 0.1832], ["N", 0.5, 0.0, 0.1832], ["N", 0.6667, 0.3333, 0.1832], ["N", 0.8333, 0.6667, 0.1832], ["N", 0.8333, 0.1667, 0.1832], ["Ga", 0.0, 0.5, 0.2257], ["Ga", 0.1667, 0.8333, 0.2257], ["Ga", 0.0, 0.0, 0.2257], ["Ga", 0.1667, 0.3333, 0.2257], ["Ga", 0.3333, 0.6667, 0.2257], ["Ga", 0.3333, 0.1667, 0.2257], ["Ga", 0.5, 0.5, 0.2257], ["Ga", 0.6667, 0.8333, 0.2257], ["Ga", 0.5, 0.0, 0.2257], ["Ga", 0.6667, 0.3333, 0.2257], ["Ga", 0.8333, 0.6667, 0.2257], ["Ga", 0.8333, 0.1667, 0.2257], ["N", 0.1667, 0.6667, 0.2396], ["N", 0.3333, 1.0, 0.2396], ["N", 0.1667, 0.1667, 0.2396], ["N", 0.3333, 0.5, 0.2396], ["N", 0.5, 0.8333, 0.2396], ["N", 0.5, 0.3333, 0.2396], ["N", 0.6667, 0.6667, 0.2396], ["N", 0.8333, 1.0, 0.2396], ["N", 0.6667, 0.1667, 0.2396], ["N", 0.8333, 0.5, 0.2396], ["N", 0.0, 0.8333, 0.2396], ["N", 1.0, 0.3333, 0.2396], ["H", 0.3333, 1.0, 0.2617], ["H", 0.1667, 0.1667, 0.2617], ["H", 0.3333, 0.5, 0.2617], ["H", 0.5, 0.8333, 0.2617], ["H", 0.6667, 0.6667, 0.2617], ["H", 0.6667, 0.1667, 0.2617], ["H", 0.8333, 0.5, 0.2617], ["H", 0.0, 0.8333, 0.2617], ["H", 1.0, 0.3333, 0.2617], ["O", 0.5538, 0.0973, 0.8946], ["Y", 0.4964, 0.7012, 0.672], ["O", 0.3079, 0.662, 0.65], ["N", 0.3948, 0.7534, 0.9067], ["O", 0.593, 0.6139, 0.8259], ["O", 0.6622, 0.8805, 0.9572], ["O", 0.6237, 0.2505, 0.9584], ["Y", 0.2826, 0.198, 0.8687], ["Nb", 0.6157, 0.215, 0.8597], ["O", 0.3597, 0.1392, 0.6494], ["Y", 0.2877, 0.5583, 0.8726], ["Y", 0.2334, 0.2009, 0.7503], ["Y", 0.0079, 0.846, 0.8712], ["O", 0.3332, 0.2287, 0.9638], ["O", 0.5196, 0.7321, 0.7554], ["N", 0.0219, 0.8677, 0.8121], ["O", 0.9262, 0.3011, 0.7891], ["O", 0.3767, 0.1025, 0.7607], ["O", 0.8424, 0.0494, 0.7125], ["O", 0.4072, 0.5442, 0.7063], ["O", 0.2949, 0.5838, 0.9601], ["Y", 0.2457, 0.8852, 0.7476], ["O", 0.2956, 0.8573, 0.7936], ["Y", 0.5836, 0.5795, 0.7367], ["N", 0.9992, 0.5435, 0.9574], ["O", 0.515, 0.3944, 0.7644], ["N", 0.8448, 0.1797, 0.6534], ["Y", 0.5253, 0.3544, 0.9334], ["Y", 0.1979, 0.3834, 0.6917], ["Y", 0.0944, 0.6846, 0.8075], ["Y", 0.9239, 0.235, 0.7465], ["N", 0.7701, 0.8983, 0.7989], ["Y", 0.8658, 0.9516, 0.9263], ["N", 0.3055, 0.9116, 0.964], ["N", 0.9686, 0.1363, 0.8314], ["O", 0.8242, 0.3523, 0.726], ["N", 0.0643, 0.7281, 0.9023], ["Y", 0.8588, 0.6249, 0.9313], ["Y", 0.9728, 0.2115, 0.8756], ["Y", 0.7999, 0.6819, 0.8045], ["Y", 0.4271, 0.4018, 0.8116], ["N", 0.1933, 0.8453, 0.6549], ["N", 0.6005, 0.9392, 0.677], ["O", 0.0663, 0.0611, 0.8963], ["N", 0.9747, 0.5168, 0.6504], ["O", 0.9673, 0.6811, 0.6974], ["O", 0.3686, 0.1873, 0.9085], ["Y", 0.6522, 0.5674, 0.8726], ["Y", 0.1241, 0.3718, 0.8123], ["O", 0.1072, 0.5409, 0.84], ["O", 0.4048, 0.7416, 0.8444], ["Y", 0.3452, 0.0562, 0.811], ["O", 0.554, 0.1922, 0.6977], ["O", 0.5453, 0.5384, 0.6499], ["O", 0.2507, 0.9804, 0.8559], ["Y", 0.6551, 0.0866, 0.9348], ["Y", 0.5857, 0.2406, 0.7447], ["Nb", 0.9687, 0.0076, 0.8037], ["Y", 0.279, 0.5898, 0.7453], ["O", 0.8647, 0.191, 0.9599], ["O", 0.6996, 0.8138, 0.6463], ["O", 0.4768, 0.5068, 0.9049], ["O", 0.6642, 0.4867, 0.7031], ["Y", 0.2156, 0.7192, 0.9348], ["N", 0.1528, 0.3533, 0.7398], ["Y", 0.9404, 0.5054, 0.8724], ["Y", 0.2179, 0.0428, 0.9372], ["O", 0.8652, 0.6345, 0.8495], ["O", 0.0177, 0.9811, 0.9603], ["N", 0.5101, 0.3075, 0.8461], ["N", 0.9639, 0.9783, 0.6556], ["O", 0.1492, 0.5563, 0.7013], ["Y", 0.5124, 0.7446, 0.8061], ["O", 0.808, 0.0881, 0.9054], ["O", 0.6668, 0.3683, 0.6478], ["N", 0.6625, 0.5574, 0.9652], ["Y", 0.7637, 0.1265, 0.8121], ["N", 0.8122, 0.2826, 0.8544], ["Y", 0.7837, 0.3236, 0.6786], ["O", 0.123, 0.6544, 0.7583], ["Y", 0.9091, 0.5647, 0.7434], ["O", 0.242, 0.1941, 0.7999], ["O", 0.8863, 0.5567, 0.7895], ["Y", 0.1602, 0.0305, 0.6769], ["O", 0.7117, 0.7669, 0.7034], ["Y", 0.7743, 0.6605, 0.673], ["Y", 0.0491, 0.3867, 0.946], ["O", 0.6674, 0.1009, 0.7605], ["O", 0.2293, 0.3228, 0.6487], ["Y", 0.3994, 0.9002, 0.8707], ["O", 0.284, 0.2339, 0.7016], ["N", 0.3772, 0.8578, 0.7167], ["O", 0.0733, 0.4248, 0.8999], ["O", 0.0032, 0.0796, 0.7628], ["Nb", 0.1039, 0.6578, 0.6743], ["Y", 0.8993, 0.8955, 0.7348], ["Y", 0.477, 0.3366, 0.6752], ["O", 0.8025, 0.6908, 0.7539], ["Nb", 0.7993, 0.0063, 0.6711], ["O", 0.3282, 0.5328, 0.7918], ["Y", 0.5952, 0.9234, 0.7307], ["Y", 0.4285, 0.981, 0.6771], ["N", 0.7963, 0.7564, 0.902], ["Y", 0.5074, 0.6774, 0.9327], ["N", 0.5461, 0.0655, 0.8328], ["O", 0.73, 0.4536, 0.9018], ["O", 0.1146, 0.9638, 0.724], ["N", 0.2539, 0.3696, 0.8505]]}, "definitions": "The barrier for holes is the channel's valence edge less the insulator's, and that for electrons is the insulator's conduction edge less the channel's. By our own rule, the glass's valence edge passes over one filled level for every 20 anions, which in oxides usually puts it 0.2 to 0.7 eV under the highest, and with nitrogen can put it further. Its conduction edge passes over up to as many empty levels that are spread over fewer than ten atoms.", "run_times": ["r²SCAN and HSE06 on the channel's crystal (4 atoms): 11 s on 16 vCPUs (Intel Xeon).", "melt, quench and vibrations of the glass with PET-MAD, 6 runs (98 atoms): 1,819 to 2,368 s each on 4 vCPUs (AMD EPYC).", "r²SCAN relaxation of the glass in the DFT code, 6 runs (98 atoms): 148 to 951 s each on 16 vCPUs (Intel Xeon).", "levels of the glass in the DFT code, once with HSE06 and twice with dielectric-dependent PBE0, 6 runs (98 atoms): 269 to 568 s each on 16 vCPUs (Intel Xeon).", "melt and quench of the insulator on the channel with PET-MAD, 10 runs (276 atoms): 1,050 to 1,590 s each on 16 vCPUs (AMD EPYC).", "r²SCAN relaxation of the stack in the DFT code, 10 runs (366 atoms): 357 to 1,504 s each on 16 vCPUs (AMD EPYC, Intel Xeon)."]}